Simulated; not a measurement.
{"series": "Core levels after a step on α-cristobalite SiO₂(101) with 4.9 single silanols per nm²: MBr₃ binds at O–H and loses Br as HBr", "what_changes": "the central atom M", "about": "These values are gathered from the members' own records, and the series may have further members that aren't given here. A pair of members is compared in the methods that have both. The methods disagree on it if two put it in opposite orders, each by more than any stated margin, and it's otherwise too close to tell if one is within that margin. Signs are counted likewise. A percentage is null where the mean size is within the margin. Agreement between methods doesn't show that they're right.", "quantities": [{"quantity": "Br 3d5/2 binding energy from the clean face's vacuum level, in eV", "methods_and_checks": ["Plane-wave PAW DFT in VASP 6.6.1, as the difference of total energies with and without a core hole, corrected on a surface for the hole's periodic images. Each functional takes the same structure, which r²SCAN+rVV10 in our DFT code relaxed, mostly from a learned potential's proposal. Each element's binding energies are tied to one measured line, so the functionals' agreement on their size shows little, and it's their changes between members that test them. The runs have a frozen core, and on our test molecules r²SCAN's 2p shifts of Al, Si, P and S were on average 6 to 7% larger than all-electron PySCF's, by up to 0.6 eV, and some metals' were off by as large a share or more. A small shift whose initial- and final-state parts nearly cancel can be off by a larger one. A member with unlike atoms of an element gives the sort that its note names. Unless the quantity names an element, that atom can be of another element from one member to the next, as the one that binds comes first. Outside metals each face has its own zero, its vacuum level, so a change of binding energy between faces includes that of their potentials, and spectra wouldn't show it as it stands. Members can differ in their site and coverage, and their own records have the known errors."], "members": [{"member": "B", "note": "3d5/2 of Br in BBr2, bonded to B; its sort is unchecked against measurements", "r²SCAN": 75.85, "HSE06": 75.87, "PBEsol": 75.82}, {"member": "Sb", "note": "3d5/2 of Br in Br2Sb, bonded to Sb; its own record has a doubt; its sort is unchecked against measurements. Its energy was slow to settle, probably as electrons drifted into a level that the hole pulls down, so every functional's value may include some or all of that transfer.", "HSE06": 74.91, "PBEsol": 74.91}]}, {"quantity": "shift from the substrate's own line, of a surface atom that the species has changed, in eV", "methods_and_checks": ["Plane-wave PAW DFT in VASP 6.6.1, as the difference of total energies with and without a core hole, corrected on a surface for the hole's periodic images. Each functional takes the same structure, which r²SCAN+rVV10 in our DFT code relaxed, mostly from a learned potential's proposal. Each element's binding energies are tied to one measured line, so the functionals' agreement on their size shows little, and it's their changes between members that test them. The runs have a frozen core, and on our test molecules r²SCAN's 2p shifts of Al, Si, P and S were on average 6 to 7% larger than all-electron PySCF's, by up to 0.6 eV, and some metals' were off by as large a share or more. A small shift whose initial- and final-state parts nearly cancel can be off by a larger one. A member with unlike atoms of an element gives the sort that its note names. Unless the quantity names an element, that atom can be of another element from one member to the next, as the one that binds comes first. Outside metals each face has its own zero, its vacuum level, so a change of binding energy between faces includes that of their potentials, and spectra wouldn't show it as it stands. Members can differ in their site and coverage, and their own records have the known errors."], "members": [{"member": "B", "note": "1s of surface O bonded to Si, and to B of the species; its sort is unchecked against measurements", "r²SCAN": 0.67, "HSE06": 0.66, "PBEsol": 0.66}, {"member": "Sb", "note": "1s of surface O bonded to Si, and to Sb of the species; its own record has a doubt; its sort is unchecked against measurements. Its energy was slow to settle, probably as electrons drifted into a level that the hole pulls down, so every functional's value may include some or all of that transfer.", "HSE06": -0.96, "PBEsol": -0.88}]}]}